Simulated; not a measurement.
{"formula": "Lu2O3", "space_group": "Ia-3", "property": "point defect", "of": {"defect": "F on O's site"}, "method": {"name": "DD-RSH-CAM supercell at one k-point, with the atoms relaxed from where r²SCAN left them after a search in PBEsol, and corrected for its size", "program": "VASP 6.6.1, with our DFT code for the band gap and the permittivities, and pydefect 0.10.1 for the correction", "known_error": "Seventeen donors' levels were 0.19 eV from measured ones on average, but the six deeper than 0.1 eV were 0.4 off and the worst 1.7; those tests had no relaxation in the hybrid."}, "notes": ["Only the nearest neighbours are listed, so longer bonds may be left out.", "In our tests on nine oxides of Zn, Cd or main-group metals, DD-RSH-CAM's gap was always wider than the measured one, by 0.7 eV on average. So this gap may be too wide, and levels may lie nearer one edge or both than is given.", "The remaining notes are on the crystal's structure and ground state.", "The gap in r²SCAN is typically 20 to 30% too narrow, by our tests."], "caution": "Some of these results are doubtful; see the notes after them.", "values": {"host_band_gap_eV": 6.83, "stable_charges": [1, 0, -1], "further_charges_may_be_stable": true, "transition_levels": [{"charges": "+1/0", "above_valence_band_eV": 6.18, "below_conduction_band_eV": 0.65}, {"charges": "0/-1", "above_valence_band_eV": 6.65, "below_conduction_band_eV": 0.18}], "capture_of_a_carrier": {"charge_before": 0, "captures": "hole", "zero_phonon_line_eV": 6.18, "relaxation_energy_eV": 1.33, "mean_phonon_energy_meV": 50, "huang_rhys_factor": 26.6, "classical_barrier_to_nonradiative_capture_eV": 4.45, "emission_peak_if_radiative_eV": 4.86, "emission_width_at_300_K_eV": 0.7}}, "structure": {"cell": {"a": 10.359}, "sites": [["Lu", "8a", 0, 0, 0], ["Lu", "24d", 0.2831, 0, 0.25], ["O", "48e", 0.0975, 0.1417, 0.6299]], "relaxed_in": "r²SCAN", "starting_structure": "a calculated one from the Materials Project"}, "ground_state": {"method": "r²SCAN", "program": "our DFT code", "energy_above_hull_meV_per_atom": 0, "magnetic_order": "none"}, "notes_on_the_results": {"notes": ["Charges from +1 to −1 were calculated, in a supercell of 80 atoms whose images lie 10.4 Å apart. There, at one mean-value k-point, away from Γ, VASP relaxed 16 defect structures with PBEsol, and then, with r²SCAN, the best at each charge that the defect held. A relaxation stops, often at its first step in the second functional, once it is predicted to gain under 4 meV more in the first or 8 meV in the second, and that gain is counted. One that runs out of steps may have up to 50 meV left. The size correction (after Kumagai and Oba) uses a static permittivity of 12.6.", "VASP then relaxed the perfect cell and four of the defect's structures in DD-RSH-CAM, on the same lattice. The perfect cell's atoms moved by up to 0.02 Å, which gained 0.04 eV, and the defect's structures were given the same moves beforehand. The valence-band top is the perfect cell's highest level, moved by r²SCAN's step from its k-point to the true top, and the gap of 6.8 eV is DD-RSH-CAM's by our DFT code. DD-RSH-CAM's share of exact exchange falls from 100% at short range to 26% at long range, which is the inverse of the crystal's electronic permittivity, and is half way between at 0.3 Å.", "With r²SCAN, VASP also ran the states that are stable or nearly so in a larger supercell, of 160 atoms whose images lie 14.6 Å apart, but not every run there finished and came to rest. So they all keep the first cell's energies.", "As the Fermi level rises through the gap, the defect's charge goes from +1 to 0, then −1. (+1/0) lies 6.18 eV above the valence-band top and 0.65 eV below the conduction-band bottom. (0/−1) lies 6.65 eV above the valence-band top and 0.18 eV below the conduction-band bottom.", "Counting from the valence-band top, the study from r²SCAN's energies, in HSE06's gap of 5.4 eV, has (+1/0) at 4.84 eV. That puts (+1/0) 0.51 eV below HSE06's conduction-band bottom. That study's energy at a charge of 0 isn't plain r²SCAN's, whose self-interaction tends to spread a carrier. The trapped electron's energy is taken from its orbital, as calculated in the same structure without that carrier. Not all of that study's levels are settled.", "At a charge of +1, it has 4 Lu at 2.28 to 2.41 Å, where O had 4 Lu at 2.19 to 2.27 Å. At a charge of 0, with one unpaired electron and 68% of the atoms' spin on four Lu, it has 4 Lu at 2.27 to 2.58 Å, where O had 4 Lu at 2.19 to 2.27 Å. At a charge of −1, it has 3 Lu at 2.13 to 2.30 Å, where O had 4 Lu at 2.19 to 2.27 Å (of which 1 Lu is now 3.23 Å away), and lies 0.9 Å off the site.", "The defect's own relaxation in DD-RSH-CAM gained 0.01 eV at +1, 0.02 eV at 0 and 0.03 eV at −1. With self-interaction taken out, the study in r²SCAN traps an electron 0.51 eV from the conduction-band bottom, at a charge of 0. Methods can differ by half an eV or more on such a carrier, even on one structure.", "At a charge of 0 the defect can capture a hole from the valence-band top, which frees 6.18 eV. The atoms then move, by 4.0 amu^½ Å in mass-weighted distance, and give 1.33 eV to phonons, so the emission peaks at 4.86 eV. Of that relaxation, 0.22 eV is the correction for the cell's size, mostly for the ions' polarisation beyond it. The motion and its forces are only those within the cell. By the forces that set off that motion, the phonons' mean energy is 50 meV, and so the Huang–Rhys factor is 27. That makes the band 0.61 eV wide at half its height in the cold, and 0.70 eV at 300 K. The two states' parabolas cross 4.4 eV up, which is the classical barrier to capture without light. Any error in DD-RSH-CAM's gap passes into these energies. Stiff modes rule the phonons' mean energy, so the Huang–Rhys factor is a lower bound. This hybrid's light wasn't checked against measurement.", "No starting structure put a second electron into the first one's distortion, so a state with two may lie lower than any here, which would deepen its level or add one.", "The remaining notes are on the crystal's structure and ground state.", "Only estimates put some other structures of this formula higher, so one may still be lower. They rest partly on a stored DFT result in our DFT code's r²SCAN+rVV10, shifted by a fit to the scale of our DFT code's r²SCAN, and partly on a structure that a learned potential relaxed, and DFT didn't."]}, "run_times": {"this_property": ["Our DFT code, r²SCAN DFPT permittivity and Born charges with their ground state (40 atoms, 3×3×3 k-mesh, further k-points of its own for the field's response): 49 s on 16 vCPUs (AMD EPYC).", "Our DFT code, RPA@r²SCAN dielectric matrix at one q-point with its ground state (40 atoms, 1 k-point, 2,318 empty bands, 100 eV screening cutoff): 85 s on 16 vCPUs (AMD EPYC).", "Our DFT code, DD-RSH-CAM single point (40 atoms, 3×3×3 k-mesh): 3.2 min on 16 vCPUs (AMD EPYC).", "Our DFT code, DD-RSH-CAM's screened stand-in single point with band energies (40 atoms, 3×3×3 k-mesh, bands at 3 k-points): 4.2 min on 32 vCPUs (AMD EPYC).", "Our DFT code, r²SCAN single point (40 atoms, 3×3×3 k-mesh): 17 s on 4 vCPUs (AMD EPYC).", "Our DFT code, HSE06 single point with band energies (40 atoms, 3×3×3 k-mesh, bands at 3 k-points): 3.6 min on 32 vCPUs (AMD EPYC).", "Our DFT code, r²SCAN single point with band energies (40 atoms, 32 k-points, bands at 4 k-points): 18 s on 4 vCPUs (AMD EPYC).", "Our DFT code, r²SCAN DFPT Γ-point phonons, permittivity and Born charges with their ground state (40 atoms, 3×3×3 k-mesh, further k-points of its own for the field's response): 3.4 min on 16 vCPUs (AMD EPYC).", "pydefect, finite-size charge corrections, 28 runs: 2 to 5 s each on 4 vCPUs, summing to 70 s.", "Its runs, timed or not, include those on the perfect crystal, and the semilocal search for the defect's structures."]}}